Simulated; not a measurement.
{"formula": "FeS2", "space_group": "Pbca", "property": "the elastic constants, and the bulk, shear and Young's moduli", "method": {"name": "small strains, starting from the crystal as relaxed in PBE+U (U = 3.5 eV on Fe)", "program": "our DFT code", "run_in": "PBE+U", "as_run": ["Our DFT code strained the relaxed crystal, in PBE+U."], "in_general": "The cell is strained slightly along each independent direction, its atoms are relaxed, and the elastic constants are read from the stresses, in the ground state's own method and magnetic order. The moduli are Hill's means for a dense polycrystal at 0 K. They say how a perfect crystal gives at first, and nothing of when it yields or breaks. Our DFT code, VASP or ABINIT gives the forces and stresses, and our own scripts fit the constants to them. Outside our DFT code they also relax the atoms, and they correct VASP's stress for its cutoff."}, "notes": ["Our DFT code strained the relaxed crystal, in PBE+U."], "caution": "Some of these results are doubtful; see the notes after them.", "values": {"bulk_modulus_in_GPa": null, "shear_modulus_in_GPa": null, "Young's_modulus_in_GPa": null}, "structure": {"cell": {"a": 5.928, "b": 6.009, "c": 6.014}, "sites": [["Fe", "4a", 0, 0, 0], ["S", "8c", 0.0988, 0.1032, 0.3984]], "relaxed_in": "PBE+U (U = 3.5 eV on Fe)", "starting_structure": "a measured one from the Crystallography Open Database"}, "notes_on_the_results": {"notes": ["Stiffness: no reliable result. A strained cell lies 0.4 meV per atom lower than it would if its stress were linear in the strain, so the stresses give no reliable elastic constants. That can happen where a strain lets an open shell's orbitals or spins settle into another state, or where the crystal is near an instability.", "A linear fit to the stresses all the same gives, in GPa, C₁₁ = 131, C₁₂ = 42.2, C₁₃ = 31.7, C₂₂ = 121, C₂₃ = 39.6, C₃₃ = 123, C₄₄ = 29.2, C₅₅ = 37.9, C₆₆ = 39.8 (atoms relaxed under strains of about 1%, x along a and y in the plane of a and b). Hill's mean of those gives a bulk modulus of 66.7 GPa and a shear modulus of 38.3 GPa. These numbers may be far off, and don't count as results."]}, "run_times": {"this_calculation": ["Our DFT code, PBE+U relaxation in a fixed cell for the elastic constants, 7 runs (12 atoms, 250 k-points, spin-polarised): from 47 s (3 steps) to 27 min (7 steps) on 16 vCPUs, summing to 41 min.", "Our DFT code, PBE+U relaxation in a fixed cell for the elastic constants, with its SCF unconverged (12 atoms, 250 k-points, spin-polarised, 3 steps): 3.4 min on 16 vCPUs (AMD EPYC).", "Together these used 12 vCPU-hours."]}}